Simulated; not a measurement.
{"formula": "CoGa2", "space_group": "Cmcm", "property": "plasma frequency and Fermi velocity", "method": {"name": "r²SCAN", "program": "The DFT code and BoltzTraP2 26.3.1", "known_error": "In our tests on 28 metals, its plasma frequencies missed the measured ones by 13% in the median and were mostly too high, most of all in the magnets Fe and FeSn, at 1.7 and 2.6 times the measured."}, "notes": ["BoltzTraP2 interpolated the bands from 404 irreducible k-points. The sums over the Fermi surface are at 300 K, without spin–orbit coupling. The plasma frequency is Drude's, unscreened. All electrons are taken to have one mean free path λ, which isn't calculated. Correlations that make electrons heavier are left out.", "These are the figures of the magnetic order that is given, and can change much with that order.", "The remaining notes are on the crystal's structure and ground state.", "r²SCAN puts the magnetic metals Cr, Fe and Co too low in energy beside many of their compounds, so one that has been made can seem unstable, most of all where that element is among its competing phases."], "caution": "The crystal's structure or ground state is in some doubt; see the notes after the results.", "values": {"plasma_frequency_eV": 3.51, "rms_fermi_velocity_1e5_m_per_s": 5.04, "resistivity_times_mean_free_path_1e-16_ohm_m2": 20.6, "lowest_plasma_frequency_eV": 1.93, "highest_plasma_frequency_eV": 5.41, "resistivity_times_mean_free_path_along_best_axis_1e-16_ohm_m2": 8.63, "resistivity_times_mean_free_path_along_worst_axis_1e-16_ohm_m2": 67.9}, "structure": {"cell": {"a": 3.717, "b": 12.632, "c": 10.367}, "sites": [["Co", "4c", 0, 0.1417, 0.25], ["Co", "8f", 0, 0.3547, 0.1306], ["Ga", "4c", 0, 0.7572, 0.25], ["Ga", "4c", 0, 0.9541, 0.25], ["Ga", "8f", 0, 0.179, 0.0189], ["Ga", "8f", 0, 0.4444, 0.6071]], "relaxed_in": "r²SCAN", "starting_structure": "a guess, made by putting other elements into another crystal's structure, and relaxing or resizing it with learned potentials"}, "ground_state": {"method": "r²SCAN", "program": "dft", "energy_above_hull_meV_per_atom": 68, "magnetic_order": "antiferromagnetic"}, "notes_on_the_results": {"notes": ["The plasma frequency is 5.41 eV along a, 1.97 along b and 1.93 along c, with a root mean square of 3.51. On their own k-mesh, these sums have 0.25 states per eV and atom at the Fermi level.", "The resistivity times λ is 8.63 × 10⁻¹⁶ Ω m² along a, 66.8 along b and 67.9 along c, with a harmonic mean of 20.6.", "The remaining notes are on the crystal's structure and ground state.", "The crystal lies 68 meV per atom above another structure of this formula, one built by analogy with a form of CoZnGa, in space group P4/mmm.", "DFT often gives a metal weak moments that the real one lacks, so this one's may not be real."]}, "run_times": {"this_property": ["r²SCAN single point with band energies, 5 runs (18 atoms, 432 k-points, spin-polarised): from 95 s (bands at 320 k-points) to 3.2 min (bands at 404 k-points) on 16 vCPUs, summing to 11 min.", "BoltzTraP2, band interpolation and Boltzmann transport, 3 runs (18 atoms, 18 bands): from 5 s (68 irreducible k-points) to 5 s (404 irreducible k-points) on 4 vCPUs (AMD EPYC), summing to 15 s.", "Together these used 3.1 vCPU-hours."]}}